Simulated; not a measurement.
{"formula": "La2GdAuO6", "space_group": "P-1", "property": "Mössbauer parameters", "of": {"nucleus": "197Au"}, "method": {"name": "r²SCAN", "program": "dft", "known_error": "Those of linear gold(I) were 11 to 38% too small, and those of square-planar gold(III) up to 1.9 mm/s off, most of all where the measured one is near zero. These runs use the DFT code's usual PAW data, as the ground state did."}, "notes": ["The hyperfine field rests on the calculated magnetic order, leaves out its orbital and dipolar parts, which can be as large, and isn't given as a value. It has hardly been tested at this nucleus, and may be several times off.", "Spin–orbit coupling is left out, which can move the gradients at and beside Gd and Au. In our tests it moved some heavy elements' by next to nothing, and Bi's in Bi₂Se₃ by over half.", "The gradients are those of the magnetic state, whose order, uneven filling of the orbitals or slight distortion can give a site a gradient or an asymmetry that the structure's symmetry forbids.", "The remaining notes are on the crystal's structure and ground state.", "The gap in r²SCAN is typically 20 to 30% too narrow, by our tests.", "r²SCAN can choose the wrong magnetic order, or give one to a crystal that really has none."], "values": {"sites": {"Au": {"isomer_shift_mm_per_s": null, "quadrupole_splitting_mm_per_s": 1.38, "Vzz_1e21_V_per_m2": 12.9, "asymmetry": 0.15, "Vzz_axis": "at 84° to its shortest bond (to O)", "contact_hyperfine_field_T": null}}}, "structure": {"cell": {"a": 3.769, "b": 5.694, "c": 7.332, "alpha": 89.88, "beta": 78.12, "gamma": 89.35}, "sites": [["La", "2i", 0.3967, 0.5285, 0.2657], ["Gd", "1a", 0, 0, 0], ["Au", "1b", 0, 0, 0.5], ["O", "2i", 0.1138, 0.1885, 0.7111], ["O", "2i", 0.1561, 0.7006, 0.6091], ["O", "2i", 0.4825, 0.249, 0.0238]], "relaxed_in": "r²SCAN", "starting_structure": "a calculated one from the Open Quantum Materials Database"}, "ground_state": {"method": "r²SCAN", "program": "dft", "energy_above_hull_meV_per_atom": 20, "magnetic_order": "antiferromagnetic"}, "notes_on_the_results": {"notes": ["The parameters are for atoms at rest. Velocities are for the γ ray of 77.3 keV. The splitting has the sign of eQVzz, for the ground level's tabulated quadrupole moment Q of +547 mb (Stone, IAEA, INDC(NDS)-0833, 2021).", "At Au the isomer shift comes out as +1.29 mm/s.", "At Au the calculation gives a contact hyperfine field of zero.", "By Löwdin's projections in the DFT code, Au's d orbitals hold 9.00 electrons, and dxy + dx²−y² − (dxz + dyz)/2 − dz² is −0.67, with z along the axis of Vzz. These counts move charge from anions to cations, so they compare only between sites with like neighbours, and to about 0.03 electron. A positive imbalance makes Vzz more positive, but uneven p orbitals, which aren't counted, often outweigh it.", "The isomer shift is against a source in Pt, from the density at the nucleus by a straight line that is fitted to the measured shifts of 12 sites. It misses those by nearly a fifth of their range, so the shift isn't given as a value."]}, "run_times": {"this_property": ["r²SCAN single point with electric field gradients (20 atoms, 128 k-points, spin-polarised): 34 s on 16 vCPUs (Intel Xeon).", "r²SCAN single point (20 atoms, 128 k-points, spin-polarised): 66 s on 16 vCPUs (Intel Xeon).", "Together these used 27 vCPU-minutes."]}}